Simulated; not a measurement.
{"formula": "CsTl3Te2", "space_group": "Immm", "property": "electric field gradients and quadrupole couplings", "method": {"name": "r²SCAN+rVV10", "program": "dft", "known_error": "In our tests on 74 crystals, 83 quadrupole couplings of various elements lay typically 10% from the measured ones, and within 25% four times in five, though small ones can be far off."}, "notes": ["The gradients are for atoms at rest. Vzz is the tensor's principal value of largest size. A coupling is the size of eQVzz/h, for the isotope's tabulated quadrupole moment Q (Stone, IAEA, INDC(NDS)-0833, 2021). A site's number counts its element's sites in the structure's order.", "Spin–orbit coupling is left out, which can move the gradients at and beside Tl and Te. In our tests it moved some heavy elements' by next to nothing, and Bi's in Bi₂Se₃ by over half.", "We haven't compared a gradient at Tl1 and Tl2 with measurement, so the known error doesn't cover it.", "The remaining notes are on the crystal's structure and ground state.", "Without spin–orbit coupling, a narrow gap in r²SCAN+rVV10 of a compound of Sb, Te, Hg or Tl can be too wide as well as too narrow."], "caution": "Some of these results are doubtful; see the notes after them.", "structure": {"cell": {"a": 4.774, "b": 11.944, "c": 16.532}, "sites": [["Cs", "4i", 0, 0, 0.122], ["Tl", "4g", 0, 0.3686, 0], ["Tl", "8l", 0, 0.1915, 0.3196], ["Te", "4h", 0, 0.3066, 0.5], ["Te", "4j", 0.5, 0, 0.3092]], "relaxed_in": "r²SCAN+rVV10", "starting_structure": "a calculated one from the Alexandria database"}, "values": {"sites": {"Cs": {"Vzz_1e21_V_per_m2": -3.12, "asymmetry": 0.9, "Vzz_axis": "along a", "isotope": "133Cs", "quadrupole_coupling_size_MHz": 0.259, "highest_NQR_line_MHz": 0.051}, "Tl1": {"Vzz_1e21_V_per_m2": 13.2, "asymmetry": 0.5}, "Tl2": {"Vzz_1e21_V_per_m2": -6.43, "asymmetry": 0.85}, "Te1": {"Vzz_1e21_V_per_m2": 11.8, "asymmetry": 0.31}, "Te2": {"Vzz_1e21_V_per_m2": -16.2, "asymmetry": 0.1}}}, "ground_state": {"method": "r²SCAN+rVV10", "program": "dft", "energy_above_hull_meV_per_atom": 58, "magnetic_order": "none"}, "notes_on_the_results": {"notes": ["Where the asymmetry is near 1, Vzz's sign and axis say little."]}, "run_times": {"this_property": ["r²SCAN+rVV10 single point with electric field gradients (12 atoms, 96 k-points): 29 s on 4 vCPUs (AMD EPYC)."]}}